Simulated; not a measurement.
{"formula": "Zr3N2S", "space_group": "P6_3/mmc", "property": "band gap", "method": {"name": "HSE06, without phonons or spin–orbit coupling", "program": "dft", "known_error": "In our tests HSE06 closed several narrow gaps, of up to 0.3 eV, and an optical one of 0.75 eV. A zero can also be false where the real crystal has a lower symmetry."}, "notes": ["The calculation keeps the crystal's symmetry, so it could miss a gap that needs orbitals or charges to order, or atoms to pair."], "values": {"band_gap_eV": 0.0}, "structure": {"cell": {"a": 3.292, "c": 17.681}, "sites": [["Zr", "2a", 0, 0, 0], ["Zr", "4f", "1/3", "2/3", 0.1472], ["N", "4f", "1/3", "2/3", 0.5719], ["S", "2b", 0, 0, 0.25]], "relaxed_in": "r²SCAN", "starting_structure": "a calculated one from the Open Quantum Materials Database"}, "ground_state": {"method": "r²SCAN", "program": "dft", "energy_above_hull_meV_per_atom": 77, "band_gap_eV": 0.0, "magnetic_order": "none"}, "run_times": {"this_property": ["HSE06 single point with band energies (12 atoms, 128 k-points, bands at 8 k-points): 40 s on 16 vCPUs (AMD EPYC)."]}}